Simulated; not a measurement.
{"formula": "NbRh6Zn5", "space_group": "Cmmm", "property": "optical response and colour of a metal", "method": {"name": "r²SCAN", "program": "dft", "known_error": "In our tests on 21 metals, its reflectance near 633 nm missed the measured one by 4 percentage points in the median, but by 19 to 28 in copper, TiN and AuAl₂, and in an earlier test by 38 in VN."}, "notes": ["The spectrum is that of independent particles, without local fields or spin–orbit coupling. The free electrons' damping isn't calculated, but taken as 0.1 eV. The transitions between bands are smeared by 0.1 eV, and their lifetimes, which would smooth peaks and dips, are left out.", "A reflectance is a flat surface's at normal incidence, and the colour is that of its mirror reflection in daylight. They and ε are means over polarisations. The film is free-standing and has that mean ε, and the sunlight is AM1.5G. The sphere is far smaller than the wavelength, and a value for a range is a mean over photon energy. The dip is the lowest clear local minimum from 390 to 750 nm, and its place is only rough.", "The lowest plasmon is taken as the first energy at which ε₁ rises through zero with an ε₂ under 2, or under 5 if that zero is sharp. The strongest peak of energy loss can lie far higher. Over 8 eV ε₁ often grazes zero, so the plasmon can be many eV wide, and another zero could have counted. Its energy hasn't been tested against measurement."], "structure": {"cell": {"a": 4.274, "b": 12.727, "c": 6.047}, "sites": [["Nb", "2a", 0, 0, 0], ["Rh", "4l", 0, 0.5, 0.2536], ["Rh", "8n", 0, 0.1667, 0.2514], ["Zn", "2d", 0, 0, 0.5], ["Zn", "4i", 0, 0.3323, 0], ["Zn", "4j", 0, 0.3336, 0.5]], "relaxed_in": "r²SCAN", "starting_structure": "a calculated one from the Alexandria database"}, "values": {"unscreened_plasma_energy_of_free_electrons_eV": 4.09, "least_unscreened_plasma_energy_over_polarisations_eV": 3.6, "polarisation_of_plasmon_and_onset": "along a", "lowest_plasmon_eV": 14.08, "interband_onset_eV": null, "reflectance_percent": {"450 nm": 56, "550 nm": 53, "633 nm": 53, "650 nm": 53}, "permittivity_at_633_nm": {"ε1": 4.6, "ε2": 23}, "dip_in_reflectance": {"wavelength_nm": 580, "reflectance_percent": 52}, "interband_ε2": {"0.5 eV": 56, "0.75 eV": 33, "1 eV": 30, "1.25 eV": 26, "1.5 eV": 24, "2 eV": 22, "3 eV": 19, "5 eV": 8.2}, "colour_CIELAB": {"L*": 78, "a*": 0, "b*": -3, "C*": 3}, "sunlight_absorbed_by_an_opaque_piece_percent": 43, "daylight_through_a_10_nm_film_percent": 19, "width_of_hyperbolic_range_eV": 0.0, "absorption_of_a_small_sphere_in_water_um2_per_um3": {"400 to 700 nm": 11, "700 to 1350 nm": 5.2}, "mean_interband_ε2_from_800_to_2500_nm": 31}, "ground_state": {"method": "r²SCAN", "program": "dft", "energy_above_hull_meV_per_atom": 0, "magnetic_order": "none"}, "notes_on_the_results": {"notes": ["The free electrons' plasma energy is 4.09 eV (4.8 along a, 3.7 along b and 3.6 along c). The plasmon is given for light polarised along a, where the crystal conducts best. That polarisation's ε₁ first rises through zero at 1.03 eV, but with an ε₂ of 25 that is too damped to count as a plasmon. The lowest zero that is sharp, or has little loss, is the plasmon at 14.08 eV.", "For light polarised along a, the ε₂ of the transitions between bands is already over 1 at 0.3 eV, the lowest energy that is looked at, so no onset is given. A clear window, in which it stays under 1 just above the plasmon, is looked for only where the plasmon lies under 5 eV.", "At 633 nm, depending on the polarisation, it reflects 52% along a, 56% along b and 50% along c, a contrast of 6 points.", "The absorption of a small sphere of it in water has no strong, clear peak between 0.5 and 5 eV, but rises to 64 μm² per μm³ by 5 eV. The sphere's plasmon needs ε₁ near −3.5 and a small ε₂.", "From 7.60 eV to 7.97 eV, ε₁ is negative for one polarisation and positive for another, and that is the widest of several such stretches. But to count as hyperbolic it has to be larger in size than ε₂ in both, and no such range is 0.05 eV wide. Within that stretch it comes nearest at 7.79 eV, where ε is 0.17 + 4.1i along a, −0.39 + 3.9i along b and 0.40 + 3.9i along c."]}, "run_times": {"this_property": ["r²SCAN single point with independent-particle optics (12 atoms, 360 k-points, 180-point k-mesh for the optics, 176 bands, k·p interpolation between the k-points): 2.5 min on 4 vCPUs (AMD EPYC)."]}}